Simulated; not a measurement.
{"formula": "Ca6Sn2O", "space_group": "Fm-3m", "property": "orbital make-up of the electronic states", "method": {"name": "r²SCAN, with Löwdin's projections of the states", "program": "our DFT code", "known_error": "In our tests on 61 crystals, our DFT code and VASP agreed within 0.05 eV on a centre and 1 point on a share nine times in ten, but another choice of orbitals often changes a share by 10 to 60% of itself, and typically moves a centre by 0.1 eV, or by 0.3 for an early metal's d and 0.7 for a metal's p."}, "notes": ["Our DFT code projects the states on free atoms' orbitals, made orthogonal by Löwdin's method, and our own script averages over energy, so counts and shares are approximate.", "A shell's centre is the mean energy of the middle 80% of its filled states, over all its element's atoms, and its marks are the means around their 10% and 90% points. Its count includes its share of the bonds, so a formally empty shell has one too.", "What a shell has below the lowest energy that is counted, as in the 2s bands of N, O and F, is left out, so its count can be short.", "Energies are from the valence-band top, and states are counted down to −12 eV, or −17 for Sn 5s. A shell may have gaps between its marks, so its centre is a mean and needn't be a level. Weight in a distant band can pull a mark far out, and the centre too.", "The shares of the highest filled and the lowest empty state are means over any states that are degenerate with them. Those within 0.3 eV can differ, since a flatter band nearby can outweigh that state.", "The rest of the states lies in shells that aren't named, such as most elements' outer s, or in no orbital, as between the atoms. Most metals' empty p shells aren't projected on, so their neighbours' counts and shares take in part of that weight.", "The empty d shell of Ca is projected on for the shares, and not for the counts.", "The d shell of Ca is wide enough to take in part of the neighbours' states, so its weight in the filled states can be too high.", "These states are calculated without spin–orbit coupling, which would split Sn 5p."], "caution": "The crystal's structure or ground state is in some doubt; see the notes after the results.", "structure": {"cell": {"a": 9.831}, "sites": [["Ca", "24e", 0.2441, 0, 0], ["Sn", "8c", 0.25, 0.25, 0.25], ["O", "4a", 0, 0, 0]], "relaxed_in": "r²SCAN", "starting_structure": "a calculated one from the Alexandria database"}, "values": {"filled_shells": {"Sn 5s": {"electrons_per_atom": 1.7, "centre_eV": -6.85, "lower_mark_eV": -7.2, "upper_mark_eV": -5.0}, "Sn 5p": {"electrons_per_atom": 4.5, "centre_eV": -1.42, "lower_mark_eV": -2.5, "upper_mark_eV": -0.5}, "O 2p": {"electrons_per_atom": 5.4, "centre_eV": -5.08, "lower_mark_eV": -5.1, "upper_mark_eV": -4.7}}, "shares_within_0.3_eV_of_the_valence_band_top_percent": {"Ca 3d": 54, "Sn 5p": 13, "O 2p": 1, "the rest": 31}, "shares_within_0.3_eV_of_the_conduction_band_bottom_percent": {"Ca 3d": 79, "Sn 5p": 6, "O 2p": 1, "the rest": 14}, "shares_of_the_highest_filled_state_percent": {"Ca 3d": 40, "Sn 5p": 36, "O 2p": 1, "the rest": 23}, "shares_of_the_lowest_empty_state_percent": {"Ca 3d": 85, "the rest": 15}}, "ground_state": {"method": "r²SCAN", "program": "our DFT code", "energy_above_hull_meV_per_atom": 30, "magnetic_order": "none"}, "notes_on_the_results": {"notes": ["The remaining notes are on the crystal's structure and ground state.", "In r²SCAN, a gap as narrow as this crystal's is often half the real one, or less."]}, "run_times": {"this_property": ["Our DFT code, r²SCAN single point with density of states, 2 runs (9 atoms, 5×5×5 k-mesh, 10×10×10 k-mesh for the density of states): 7 s each on 16 vCPUs (AMD EPYC).", "Of these, the runs added for the analysis of the shells (methods run: r²SCAN) used 1.9 vCPU-minutes.", "Of these, the runs added for the analysis of the band edges (methods run: r²SCAN) used 1.9 vCPU-minutes.", "A calculation may also rest on runs that weren't added for it."]}}